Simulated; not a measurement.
{"formula": "BaNiCuSi", "space_group": "P-3m1", "property": "electric field gradients and quadrupole couplings", "method": {"name": "r²SCAN", "program": "our DFT code", "known_error": "In our tests on 74 crystals, 83 quadrupole couplings of various elements lay typically 10% from the measured ones, and within 25% four times in five, though small ones can be far off."}, "notes": ["The gradients are for atoms at rest. Vzz is the tensor's principal value of largest size. A coupling is the size of eQVzz/h, for the isotope's tabulated quadrupole moment Q (Stone, IAEA, INDC(NDS)-0833, 2021). A site's number counts its element's sites in the structure's order.", "The gradient at Ni is less sure than the known error says. In our repeats of gradients over 0.3 × 10²¹ V/m² that passed our other checks, our DFT code's and VASP's sizes differed by over a quarter at 17 of 48 sites of Ni and 12 of 44 of Ir, against 4% of all others."], "caution": "Some of these results are doubtful; see the notes after them.", "values": {"sites": {"Ba": {"Vzz_1e21_V_per_m2": -20.8, "asymmetry": 0.0, "isotope": "137Ba", "quadrupole_coupling_size_MHz": 119, "highest_NQR_line_MHz": 59.3}, "Ni": {"Vzz_1e21_V_per_m2": 4.27, "asymmetry": 0.0, "isotope": "61Ni", "quadrupole_coupling_size_MHz": 16.7, "highest_NQR_line_MHz": 8.36}, "Cu": {"Vzz_1e21_V_per_m2": 6.97, "asymmetry": 0.0, "Vzz_axis": "along c", "isotope": "63Cu", "quadrupole_coupling_size_MHz": 37.1, "highest_NQR_line_MHz": 18.5}, "Si1": {"Vzz_1e21_V_per_m2": 4.42, "asymmetry": 0.0}, "Si2": {"Vzz_1e21_V_per_m2": 1.83, "asymmetry": 0.0}}}, "structure": {"cell": {"a": 4.097, "c": 11.258}, "sites": [["Ba", "2d", "1/3", "2/3", 0.2424], ["Ni", "2d", "1/3", "2/3", 0.9692], ["Cu", "2d", "1/3", "2/3", 0.5283], ["Si", "1a", 0, 0, 0], ["Si", "1b", 0, 0, 0.5]], "relaxed_in": "r²SCAN", "starting_structure": "a calculated one from the Open Quantum Materials Database"}, "ground_state": {"method": "r²SCAN", "program": "our DFT code", "energy_above_hull_meV_per_atom": 36, "magnetic_order": "none"}, "notes_on_the_results": {"notes": ["By Löwdin's projections, Cu's d orbitals hold 9.73 electrons, and dxy + dx²−y² − (dxz + dyz)/2 − dz² is −0.07, with z along the axis of Vzz. These counts move charge from anions to cations, so they compare only between sites with like neighbours, and to about 0.03 electron. A positive imbalance makes Vzz more positive, but uneven p orbitals, which aren't counted, often outweigh it.", "At Ba, Ni, Si1 and Si2, a coarser mesh of k-points may change the gradient by up to a quarter, or by 0.04 × 10²¹ V/m² where it is small."]}, "run_times": {"this_property": ["Our DFT code, r²SCAN single point with electric field gradients, 2 runs (8 atoms): 10 s (1,458 k-points) and 13 s (3,087 k-points) on 16 vCPUs (AMD EPYC).", "Our DFT code, r²SCAN single point (8 atoms, 576 k-points): 24 s on 4 vCPUs (AMD EPYC).", "Together these used 7.7 vCPU-minutes."]}}